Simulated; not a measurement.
{"subject": "Diffusion of one Cu adatom on Cu(111) with In in a quarter of its top layer", "series": ["Adatoms on Cu(111) with In in a quarter of its top layer, in which the adatom changes", "Cu adatoms on Cu(111), with a solute in a quarter of its top layer, in which the solute changes"], "substrate": "The cell has Cu₆₀In₄ and one adatom, in 10.07 × 10.07 Å at 60°, and is 21.7 Å high. It was cut from the fcc crystal (a = 3.561 Å in r²SCAN+rVV10), with close-packed rows along x, and its lowest 32 atoms are held. The added element's arrangement is a chosen model, p(2×2), and wasn't compared with others, such as mixed, clustered or misfitted ones. The clean slab was relaxed in each semilocal method, also from one random shake, which found nothing lower by over 0.02 eV. No other reconstruction was tried, whatever the real face does.", "method": {"r²SCAN+rVV10": "Plane-wave PAW in the DFT code, with a cutoff of 450 eV (the middle of a smooth one), 3 × 3 k-points centred on Γ, Gaussian smearing of 0.15 eV extrapolated to zero, and a dipole correction. Sites and saddles were run without spin, unless a test of each found a lower magnetic state. Each site and saddle is converged to 0.03 eV/Å on DFT's own forces, and each saddle's DFT curvature along its path is negative or nearly zero, unless a doubt says otherwise. Forces had an SCF tolerance of 1e-6 eV an atom, which is looser than the default. Each energy had the default, and the program's search for lower electronic states.", "PBEsol": "Converged in the same way at its own lattice constant (+0.1%), with a cutoff of 420 eV. Its points began at r²SCAN+rVV10's, and it had no search of its own for other sites or paths.", "RPBE": "Converged in the same way at its own lattice constant (+3.2%), with a cutoff of 420 eV. Its points began at r²SCAN+rVV10's, and it had no search of its own for other sites or paths.", "search": "The learned potential PET-MAD-S v1.6.0 and then PET-OMAD-S v1.0.0, corrected to this case's 25 r²SCAN+rVV10 points, proposed the structures. From 10 unlike places it found 2 sites and traced 1 path between sites, and 5 exchanges with one surface atom, of which DFT followed the lowest if it came within about 0.6 eV of the hops. Every energy here is DFT's, but which sites a saddle joins, and the stability of each point in other directions, rest on that corrected potential.", "left_out": "The energies have no zero-point or thermal part, and no spin–orbit coupling. The cell is neutral, and the surface has no defects but those named."}, "known_errors": ["No measurement on a strained, capped, alloyed or partly covered metal was compared. Against 87 measured barriers on flat faces, mostly of metals, r²SCAN+rVV10's median error is 26% (0.08 eV), more often too high than too low, which misses our mark of 20%. Between cases that share an adatom or a substrate and differ by over 0.1 eV, it has the right order in 169 of 186 pairs, with a mean error of 47% of the mean difference. The measurements have errors too, and those of different laboratories sometimes differ severalfold. On the 67 that all three have, the median errors are 25% in r²SCAN+rVV10, 26% in PBEsol and 19% in RPBE.", "Against 26 measured adsorption energies of metal atoms, nearly all on metals, r²SCAN+rVV10's median error is 26% (0.53 eV; always guessing the measured median gives 15%), and it binds too strongly in 21. That misses our mark of 10%.", "A harder search from other starts, begun on another potential, was made for 24 random cases of this sort. It changed none of 31 barriers by over 0.03 eV, and 2 more had a value in only one of the searches. Rearranged structures are only met by chance, and it met one over 0.1 eV below the usual search's lowest in 1 of those cases. In one its lowest site was 1.6 eV (20%) higher.", "In 15 random cases on flat metals, two more layers with a finer k-mesh and more vacuum changed barriers by a mean of 0.01 eV (2% of their mean size) and at most 0.03 eV, and adsorption energies by a mean of 0.04 eV (1% or less of their mean size) and at most 0.14 eV. In 1 case the larger cell gave no barrier. In one more the two cells' lowest sites were unlike structures, 2.8 eV apart.", "In 11 random cases on flat metals, a wider cell changed barriers by a mean of 0.01 eV (3% of their mean size) and at most 0.07 eV, and adsorption energies by a mean of 0.04 eV (1% of their mean size) and at most 0.11 eV. In one more the two cells' lowest sites were unlike structures, 1.1 eV apart."], "meanings": "An adsorption energy is from the clean slab and the free atom, and is negative where the atom binds. A barrier for hopping is the highest saddle on the lowest route that was found from the adatom's lowest site to a copy of it, less that site's energy. A structure counts as rearranged, and not as a site, if an atom of the slab has left its place, or if the adatom lies over 2 Å below where it would touch the slab from above (by covalent radii). In an exchange the adatom takes a surface atom's place, and that atom becomes the adatom. Its barrier also counts from the lowest site.", "energies_eV": {"barrier for hopping, in the easiest direction": {"r²SCAN+rVV10": 0.49, "PBEsol": 0.494, "RPBE": 0.398}, "barrier for exchange with a surface atom": {"r²SCAN+rVV10": 0.859, "PBEsol": 0.869, "RPBE": 0.7}, "adsorption energy": {"r²SCAN+rVV10": -3.348, "PBEsol": -3.287, "RPBE": -2.43}}, "agreement_between_methods": ["The barrier for hopping spans 0.096 eV among these 3 methods, or 21% of their mean size.", "The adsorption energy spans 0.918 eV among these 3 methods, or 30% of their mean size.", "Of the easiest hop and exchange, the easiest hop is lower in r²SCAN+rVV10, PBEsol and RPBE.", "They agree on the sign of each energy that more than one of them gives."], "rates_per_second": {"about": "At 25, 100, 250 and 400 °C, for crossing one copy of that saddle from the site that its barrier counts from, by transition-state theory with no tunnelling or recrossing. Every method takes r²SCAN+rVV10's prefactors, which treat the adatom alone, on a held slab, as a quantum harmonic oscillator. The prefactors haven't been checked against measurements, and an error of 0.1 eV in a barrier changes a rate 49-fold at 25 °C and 5.6-fold at 400 °C.", "hopping, in the easiest direction": {"prefactor": "3.0e12, 3.0e12, 3.0e12, 3.0e12 (from vibrations of 2.8, 2.8 and 5.6 THz at the site, and 2.6 and 5.9 THz across the saddle)", "r²SCAN+rVV10": "1.5e4, 7.1e5, 5.6e7, 6.3e8", "PBEsol": "1.3e4, 6.3e5, 5.2e7, 5.9e8", "RPBE": "5.6e5, 1.2e7, 4.3e8, 3.1e9", "fastest_over_slowest": "42, 20, 8.4, 5.2"}, "exchange with a surface atom": {"prefactor": "3.0e12, 3.0e12, 3.0e12, 3.0e12 (assumed to be that for hopping in the easiest direction, so these rates may be tenfold off or more)", "r²SCAN+rVV10": "9.0e-3, 7.4e0, 1.6e4, 1.1e6", "PBEsol": "6.1e-3, 5.4e0, 1.3e4, 9.2e5", "RPBE": "4.4e0, 1.0e3, 5.3e5, 1.7e7", "fastest_over_slowest": "7.2e2, 1.9e2, 42, 18"}}, "routes_in_r²SCAN+rVV10": {"barrier for hopping, in the easiest direction": "Routes of this height span the whole plane. On the corrected potential one of them has 2 moves, of 2.9 and 2.9 Å, and advances by (-2.5, 4.4) Å.", "barrier for exchange with a surface atom": "On the corrected potential the Cu atom that is pushed out ends 2.9 Å from where the adatom was."}, "sites_and_saddles_in_r²SCAN+rVV10": {"lowest site": {"place": "an fcc hollow (above no atom of the second layer)", "nearest_neighbours_A": "3 Cu at 2.36", "height_over_the_clean_slab's_outermost_atom_A": 1.01, "most_displaced_atom_of_the_slab": "In, by 0.10 Å", "adatom's_Bader_charge_e": -0.03, "adatom's_Hirshfeld_moment_muB": 0.0, "change_in_the_work_function_eV": -0.22, "atoms_around_the_adatom_A": "Cu 0.00 0.00 0.00; Cu 1.30 -0.75 -1.82; Cu -1.30 -0.75 -1.82; Cu 0.00 1.50 -1.82; In 2.50 1.44 -0.92; In 0.00 -2.89 -0.92; In -2.50 1.44 -0.92; Cu 1.26 0.73 -3.81; Cu 0.00 -1.46 -3.81; Cu -1.27 0.73 -3.81"}, "saddle of the hop": {"energy_over_the_lowest_site_eV": 0.49, "place": "the site atop an atom", "nearest_neighbours_A": "1 Cu at 2.22, 2 In at 2.73", "height_over_the_clean_slab's_outermost_atom_A": 1.24, "most_displaced_atom_of_the_slab": "Cu, by 0.21 Å", "adatom's_Bader_charge_e": 0.0, "adatom's_Hirshfeld_moment_muB": 0.0, "change_in_the_work_function_eV": -0.24, "adatom's_rough_share_of_the_motion_along_the_path": 0.94, "atoms_around_the_adatom_A": "Cu 0.00 0.00 0.00; Cu 0.01 0.00 -2.22; In -1.25 -2.18 -1.06; In 1.26 2.18 -1.06; Cu -2.50 -0.01 -1.98; Cu 1.25 -2.17 -1.98; Cu -1.24 2.18 -1.98; Cu 2.51 0.00 -1.98"}, "saddle of the exchange": {"energy_over_the_lowest_site_eV": 0.859, "nearest_neighbours_A": "1 Cu at 2.32, 2 Cu at 2.34", "height_over_the_clean_slab's_outermost_atom_A": 0.95, "most_displaced_atom_of_the_slab": "Cu, by 1.62 Å, with its neighbours 1 Cu at 2.32, 2 Cu at 2.37, 2 In at 2.63 Å", "adatom's_Bader_charge_e": -0.05, "adatom's_Hirshfeld_moment_muB": 0.0, "change_in_the_work_function_eV": -0.11, "adatom's_rough_share_of_the_motion_along_the_path": 0.27, "atoms_around_the_adatom_A": "Cu 0.00 0.00 0.00; Cu 0.00 -2.30 -0.35; Cu 1.28 0.81 -1.79; Cu -1.28 0.81 -1.79; In 2.39 -1.42 -0.98; In -2.40 -1.42 -0.98; In 0.00 2.93 -0.84; Cu 0.00 0.01 -3.75"}, "other site 1": {"energy_over_the_lowest_site_eV": 0.018, "place": "an hcp hollow (above an atom of the second layer)", "nearest_neighbours_A": "3 Cu at 2.37", "height_over_the_clean_slab's_outermost_atom_A": 1.03, "most_displaced_atom_of_the_slab": "In, by 0.09 Å", "adatom's_Bader_charge_e": -0.03, "adatom's_Hirshfeld_moment_muB": 0.0, "change_in_the_work_function_eV": -0.22, "atoms_around_the_adatom_A": "Cu 0.00 0.00 0.00; Cu -1.29 0.75 -1.84; Cu 0.00 -1.49 -1.84; Cu 1.29 0.75 -1.84; In -2.50 -1.45 -0.94; In 0.00 2.89 -0.94; In 2.50 -1.45 -0.94; Cu 0.00 0.00 -3.85"}}, "clean_surface": {"work_function_eV": {"r²SCAN+rVV10": 4.47, "PBEsol": 4.43, "RPBE": 4.13}}, "free_atom": {"moment_muB": {"r²SCAN+rVV10": 1.0, "PBEsol": 1.0, "RPBE": 1.0}}, "run_times": ["r²SCAN+rVV10 relaxation of a bulk metal in the DFT code (1 atoms): 8 s on 8 vCPUs (AMD EPYC).", "r²SCAN+rVV10 relaxation of a clean slab (64 atoms): 334 s on 16 vCPUs (AMD EPYC).", "search for sites and paths on the learned potential PET-MAD-S v1.6.0 (65 atoms): 180 s on 8 vCPUs (AMD EPYC).", "r²SCAN+rVV10 single points that steer the search in the DFT code, 5 runs (65 atoms): 27 to 126 s each on 16 vCPUs (AMD EPYC).", "search for sites and paths on the learned potential PET-OMAD-S v1.0.0, corrected to the DFT points so far, 3 runs (65 atoms): 364 to 384 s each on 8 vCPUs (AMD EPYC).", "r²SCAN+rVV10 points that settle a minimum, and its search for lower states, in the DFT code, 2 runs (65 atoms): 269 to 281 s each on 16 vCPUs (AMD EPYC).", "r²SCAN+rVV10 points that settle a saddle, and its search for lower states, in the DFT code, 3 runs (65 atoms): 290 to 348 s each on 16 vCPUs (AMD EPYC).", "r²SCAN+rVV10 single point of a clean slab, with the search for lower states, in the DFT code (64 atoms): 278 s on 16 vCPUs (AMD EPYC).", "r²SCAN+rVV10 states of a free atom in the DFT code (1 atoms): 31 s on 8 vCPUs (AMD EPYC).", "r²SCAN+rVV10 single points for the adatom's vibrations in the DFT code, 2 runs (65 atoms): 155 to 212 s each on 16 vCPUs (AMD EPYC).", "PBEsol relaxation of a bulk metal in the DFT code (1 atoms): 7 s on 8 vCPUs (AMD EPYC).", "PBEsol relaxation of a clean slab, 2 runs (64 atoms): 18 to 183 s each on 16 vCPUs (AMD EPYC).", "PBEsol single point of a clean slab, with the search for lower states, in the DFT code (64 atoms): 142 s on 16 vCPUs (AMD EPYC).", "PBEsol states of a free atom in the DFT code (1 atoms): 11 s on 8 vCPUs (AMD EPYC).", "PBEsol points that settle a minimum, and its search for lower states, in the DFT code, 2 runs (65 atoms): 139 to 141 s each on 16 vCPUs (AMD EPYC).", "PBEsol points that settle a saddle, and its search for lower states, in the DFT code, 2 runs (65 atoms): 155 to 211 s each on 16 vCPUs (AMD EPYC).", "RPBE relaxation of a bulk metal in the DFT code (1 atoms): 6 s on 8 vCPUs (AMD EPYC).", "RPBE relaxation of a clean slab, 2 runs (64 atoms): 18 to 178 s each on 16 vCPUs (AMD EPYC).", "RPBE single point of a clean slab, with the search for lower states, in the DFT code (64 atoms): 144 s on 16 vCPUs (AMD EPYC).", "RPBE states of a free atom in the DFT code (1 atoms): 11 s on 8 vCPUs (AMD EPYC).", "RPBE points that settle a minimum, and its search for lower states, in the DFT code, 2 runs (65 atoms): 140 to 174 s each on 16 vCPUs (AMD EPYC).", "RPBE points that settle a saddle, and its search for lower states, in the DFT code, 2 runs (65 atoms): 176 to 204 s each on 16 vCPUs (AMD EPYC)."]}